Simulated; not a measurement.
{"title": "Electromigration: the electrons' wind on Zr as it jumps into a vacancy of ZrAl", "method": "Plane-wave PAW DFT, at 570 eV with a Fermi–Dirac smearing of 0.1 eV and no spin–orbit coupling, in a cell of 96 sites at the cold lattice. r²SCAN relaxed this named jump's ends, from shaken starts, and its path, by a nudged elastic band of five images that also tried three routes to the side, and searched its start and top for lower electronic states. Other routes through the crystal weren't searched here. On a spline through that band, and with no further relaxation, 19 images (half of them by symmetry) gave self-consistent Hamiltonians on 4×4×4 k-points, which the program projected on s, p and d orbitals on 2×2×2. The highest energy is that of a parabola through the top three. The wind is from our own script, and not from that program. It sets each Hamiltonian into the infinite crystal, solves for the scattered waves at the Fermi level (broadened by 0.06 eV) to all orders, fills them as a current would with one relaxation time for all, and sums their work on the atom and its yielding neighbours. Between images it interpolates the Hamiltonians by a cubic, and takes more points of that wherever the force peaks. PBEsol, RPBE and LAK take the same path, scaled to each one's own volume of the crystal, and start from the same spin state. This is a jump in the bulk, whereas atoms in a thin line mostly move along its boundaries and faces. LAK's energies aren't given.", "our tests": "From cells of 64 sites to ones of 108 or 125, r²SCAN's K changed by 1 to 11% for the own atoms of Al, Cu and Mo, by 9 µΩ·cm (over half of a value near zero) for Rh's, and by 40% for Ni in NiAl. From about 100 sites to twice as many, it changed by 7% for that jump and by 4% for one of Al in CuAl2. Twice as many images changed it by 2% or less for Mn in Cu and Nb in Al3Nb, by 3 and 12 µΩ·cm (17% and nearly all, of values near zero) for Ir in IrAl and Rh in RhSi, and by 6 to 48% for Co in Cu, Rh, Ir, W and Co2Si, whose electronic state seems to switch on the way. A band of 11 images changed it by at most 5% in five crooked jumps, and twice the broadening raised Mo's by 11%. On unrelaxed jumps in PBEsol, a rough second route through the program's own linear response gave the force at the top within about 15% in Cu and Al and 35% in Mo. The single relaxation time is untested, and matters most where electrons and holes nearly cancel.", "lab check": "This method missed its lab check. Against 14 firmly measured effective charges times resistivities, nearly all in noble or simple metals, the main method had the wrong sign in 1 (sodium, whose cold cell distorted), and erred by a factor of 1.7 on average, with a wrong sign counted as tenfold. Against 14 less certain ones it had the wrong sign in 4, and the factor was 3.3. In transition metals its sign was wrong in 3 of 4. Most measurements include the direct force, and laboratories differ severalfold. We found none for Ru, Mo, Rh, Ir, W or a compound.", "host": {"formula": "ZrAl", "structure": "CrB type", "space group": "Cmcm (63)", "a, b and c in r²SCAN, Å": [3.37, 10.904, 4.275]}, "jump": {"sites": "from the Zr site to another", "length, Å": 4.27, "in units of a, b and c": [0.0, 0.0, 1.0], "its path, in r²SCAN": "With its copies this jump leads only along chains. The path bends 0.6 Å off the straight line."}, "result": {"about": "K is the current's work over the whole jump, divided by the jump's length, the charge e and the current density. It's negative where the atom is pushed along the electrons' flow, towards the anode, and K over the metal's resistivity is the wind's part of this jump's effective charge Z*. The field's direct force isn't in it. An element's measured Z* combines all the jumps that carry it through the crystal, and a solute's also has the flow of vacancies around it.", "the wind's coefficient K, in µΩ·cm, for a current along the jump": {"r²SCAN": -372, "PBEsol": -327, "RPBE": -363, "LAK": -398}, "K with the Fermi level 0.05 eV lower and higher, in r²SCAN": [-374, -348], "direction": "As calculated, with the current along the jump, the wind pushes it along the electrons' flow in each method, and their range is 19% of their mean. K's real sign may be the opposite, since this method often had the wrong sign against the few, uncertain measurements in transition metals. This record's doubts may reach the sign too.", "the size of its mean force at 10 MA/cm², in r²SCAN, eV/µm": 0.37, "the highest energy over the start, with no current, eV": {"r²SCAN": 4.27, "PBEsol": 3.98, "RPBE": 3.91}, "rates": {"about": "The common logarithm of (kT/h) exp(−E/kT), per second, for this jump once the vacancy is there, with the highest energy as E. The prefactor is assumed, so it may be a power of ten or two off. In our tests, larger cells changed such barriers by up to 7%, or by up to about 2.5 powers of ten at 105 °C.", "105 °C": {"r²SCAN": -44.0, "PBEsol": -40.1, "RPBE": -39.2}, "400 °C": {"r²SCAN": -18.8, "PBEsol": -16.7, "RPBE": -16.1}}}, "along the path, in r²SCAN": {"the atom's progress along the jump at each image, Å": [-0.07, 0.02, 0.14, 0.31, 0.54, 0.83, 1.15, 1.48, 1.81, 2.14, 2.47, 2.8, 3.12, 3.44, 3.73, 3.97, 4.13, 4.25, 4.35], "energy at each image, eV": [0.0, 0.14, 0.47, 0.94, 1.61, 2.46, 3.3, 3.92, 4.21, 4.27, 4.21, 3.92, 3.3, 2.46, 1.61, 0.94, 0.47, 0.14, 0.0], "K in each stretch between images, µΩ·cm": [101, 64, -88, -312, -564, -684, -624, -409, -14, -14, -409, -624, -684, -564, -313, -88, 64, 100], "its nearest atoms in r²SCAN, Å": {"at the start": ["2 Al at 2.86", "2 Al at 2.87", "1 Al at 2.93", "2 Al at 3.01", "2 Zr at 3.32", "2 Zr at 3.33", "2 Zr at 3.41"], "at the top": ["2 Al at 2.60", "1 Zr at 3.02", "2 Zr at 3.10"]}, "the whole defect's resistivity, µΩ·cm per at.%": {"by our script, with Ziman's formula, along the jump": {"at the start": 55.8, "at the middle image": 106.0}, "at the start, as a mean over directions": {"by that formula": 47.0, "by the program's own solver, in r²SCAN": 43.5}}}, "doubts": ["Some of these results are doubtful; see the notes after them."], "series": ["The electrons' wind on the host atoms in conductors for wiring"], "structures, in r²SCAN": {"crystal": {"primitive vectors, Å": [[3.3703, 0.0, 0.0], [0.0, 0.0, 4.2747], [1.6852, -5.4522, 0.0]], "atoms, Å": ["Zr 3.3703 -1.7376 3.206", "Zr 1.6852 -3.7146 1.0687", "Al 3.3703 -4.6778 3.206", "Al 1.6852 -0.7744 1.0687"], "supercell, in primitive vectors": [[3, -2, 0], [3, 2, 0], [-1, -2, 2]]}, "the jump's two sites, Å": [[3.3703, -1.7376, 3.206], [3.3703, -1.7376, 7.4807]], "the atom and its nearest at the start, from its first site": ["Zr 0 0.002 -0.072", "Al 1.722 0.974 -2.136", "Al -1.722 0.974 -2.136", "Al 1.478 0.933 2.211", "Al -1.479 0.933 2.211", "Al 0 -2.93 0.007", "Al -1.679 2.5 0.016", "Al 1.679 2.5 0.016", "Zr -1.692 -1.973 -2.13", "Zr 1.693 -1.973 -2.129", "Zr 3.329 0.009 0.074", "Zr -3.33 0.01 0.074", "Zr -1.695 -1.986 2.114", "Zr 1.696 -1.987 2.113", "Zr 0 3.462 -2.131", "Zr 0 3.563 2.086", "Zr 0 0.029 -4.273", "Al -3.401 -2.941 -0.01", "Al 3.402 -2.941 -0.01", "Al 0 -4.452 -2.132", "Al 0 -4.484 2.144"], "the atom and its nearest at the top, from its first site": ["Zr -0.001 0.606 2.136", "Al -2.578 0.926 2.138", "Al 2.576 0.929 2.137", "Zr 0 3.631 2.138", "Zr -1.736 -1.964 2.137", "Zr 1.737 -1.964 2.137", "Al -1.576 2.411 0.104", "Al 1.577 2.412 0.104", "Al 1.577 2.412 4.17", "Al -1.577 2.411 4.171", "Al 0 -2.904 0.013", "Al -0.001 -2.904 4.262", "Zr 3.438 -0.062 -0.162", "Zr -3.439 -0.061 -0.163", "Zr 3.438 -0.062 4.436", "Zr -3.439 -0.062 4.438", "Al -1.455 0.927 -2.068", "Al 1.457 0.928 -2.069", "Al -1.457 0.928 6.343", "Al 1.456 0.928 6.343"]}, "notes_on_the_results": {"doubts": ["Even the cell's outer half moves by 0.06 Å (rms), so the strain fills the cell. "]}, "run_times": ["r²SCAN relaxation of the perfect crystal (4 atoms): 30 s on 8 vCPUs (AMD EPYC).", "r²SCAN relaxations and nudged elastic band in the DFT code (95 atoms): 9,484 s on 16 vCPUs (Intel Xeon).", "r²SCAN single points along a jump, with their models in local orbitals, in the DFT code (95 atoms): 1,534 s on 32 vCPUs (AMD EPYC).", "PBEsol stresses of the perfect crystal, for its volume, in the DFT code (4 atoms): 72 s on 8 vCPUs (AMD EPYC).", "PBEsol single points along a jump, with their models in local orbitals, in the DFT code (95 atoms): 2,823 s on 32 vCPUs (AMD EPYC 9755).", "RPBE stresses of the perfect crystal, for its volume, in the DFT code (4 atoms): 73 s on 8 vCPUs (AMD EPYC).", "RPBE single points along a jump, with their models in local orbitals, in the DFT code (95 atoms): 1,479 s on 32 vCPUs (Intel Xeon).", "LAK stresses of the perfect crystal, for its volume, in the DFT code (4 atoms): 68 s on 8 vCPUs (AMD EPYC).", "LAK single points along a jump, with their models in local orbitals, in the DFT code (95 atoms): 1,317 s on 32 vCPUs (AMD EPYC).", "r²SCAN residual resistivity in the DFT code (95 atoms): 148 s on 16 vCPUs (AMD EPYC)."]}